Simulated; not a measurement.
{"formula": "ZnIn2O4", "space_group": "Fd-3m", "property": "point defect", "of": {"defect": "In on Zn's site"}, "method": {"name": "HSE06 supercell at one k-point, with the atoms held where r²SCAN left them after a search in PBEsol, and corrected for its size", "program": "VASP 6.6.1, with our DFT code for the band gap and the permittivities, and pydefect 0.10.1 for the correction"}, "notes": ["Charges from +1 to −1 were calculated, in a supercell of 84 atoms whose images lie 10.9 Å apart. There, at one mean-value k-point, away from Γ, VASP relaxed nine defect structures with PBEsol, and then, with r²SCAN, the best at each charge that the defect held. A relaxation stops, often at its first step in the second functional, once it is predicted to gain under 4 meV more in the first or 8 meV in the second, and that gain is counted. One that runs out of steps may have up to 50 meV left. The size correction (after Kumagai and Oba) uses a static permittivity of 10.5.", "Only the nearest neighbours are listed, so longer bonds may be left out.", "The remaining notes are on the crystal's structure and ground state.", "The gap of an oxide of Zn, Cd, In or tetravalent Sn in r²SCAN is often half the real one."], "caution": "Some of these results are doubtful; see the notes after them.", "structure": {"origin_choice": 2, "cell": {"a": 8.925}, "sites": [["Zn", "8a", 0.125, 0.125, 0.125], ["In", "16d", 0.5, 0.5, 0.5], ["O", "32e", 0.256, 0.256, 0.256]], "relaxed_in": "r²SCAN", "starting_structure": "a calculated one from the Materials Project"}, "values": {"host_band_gap_eV": 2.95, "stable_charges": [1, 0], "transition_levels": [{"charges": "+1/0", "above_valence_band_eV": 2.92, "below_conduction_band_eV": 0.03, "kind": "shallow donor"}]}, "ground_state": {"method": "r²SCAN", "program": "our DFT code", "energy_above_hull_meV_per_atom": 33, "magnetic_order": "none"}, "notes_on_the_results": {"notes": ["VASP then ran HSE06 on two of the defect's structures and on the perfect cell, with the atoms held. Those are the states that were stable in r²SCAN or might become so, and the hybrid hasn't tested any other charge. The valence-band top is the perfect cell's highest level, moved by r²SCAN's step from its k-point to the true top, and the gap of 3.0 eV is HSE06's by our DFT code.", "As the Fermi level rises through the gap, the defect's charge goes from +1 to 0. (+1/0) is shallow: no deeper state of its electron was found, and a hydrogen-like model with a calculated band mass of 0.22 free-electron masses binds it by roughly 0.027 eV. No negative state was found to be stable in the gap.", "Counting from the valence-band top, the study from r²SCAN's energies, in the same gap, has (+1/0) shallow, about 0.027 eV from the conduction-band bottom by a hydrogen-like model.", "At a charge of +1, it has 4 O at 2.06 Å, where Zn had 4 O at 2.02 Å.", "In HSE06 some of the charge is in a band at a charge of 0, so that state is left out.", "At a charge of −1 the extra electrons spread widely from each of the search's usual starting structures that settled in PBEsol, whose conduction band lies too low. So three distorted starting structures were relaxed again at a k-point where that band lies 1.06 eV higher. None gave a settled structure with those electrons localised in the gap. A DX centre isn't ruled out.", "These further numbers aren't settled. A state at a charge of 0 isn't counted, since some of the charge is in a band. If it is counted, then by HSE06's own states, at +1 and 0, (+1/0) lies 0.59 eV inside the conduction band. The energy of so spread an electron depends on the cell. At its one k-point, the perfect crystal's lowest empty level lies 0.95 eV above the conduction-band bottom, and the electron gains up to 0.12 eV by exchange with itself.", "A shallow level's depth isn't the hybrid's own, since the model takes its mass and permittivity from the study in r²SCAN. HSE06 often makes so wide a gap too narrow, by a few tenths of an eV or, in the widest, by over 2 eV, so levels may lie further from one edge or both than is given, and one just inside the true gap may be missed.", "The remaining notes are on the crystal's structure and ground state.", "Learned potentials relaxed some other structures of this formula and put them higher, and DFT didn't calculate them, so one may still be lower."], "on_the_method": {"known_error": "This sort of defect wasn't checked systematically, but donors' levels deeper than 0.1 eV were 0.3 eV from measured ones on average, and anion vacancies' 0.5 eV."}}, "run_times": {"this_property": ["Our DFT code, r²SCAN single point (14 atoms, 4×4×4 k-mesh): 4 s on 4 vCPUs (Intel Xeon 6975P-C).", "Our DFT code, HSE06 single point (14 atoms, 4×4×4 k-mesh): 18 s on 16 vCPUs (Intel Xeon).", "Our DFT code, r²SCAN single point with band energies (14 atoms, 5×5×5 k-mesh, bands at 4 k-points): 6 s on 4 vCPUs (Intel Xeon 6975P-C).", "Our DFT code, r²SCAN DFPT Γ-point phonons, permittivity and Born charges with their ground state (14 atoms, 5×5×5 k-mesh, further k-points of its own for the field's response): 2.7 min on 4 vCPUs (AMD EPYC).", "pydefect, finite-size charge corrections, 9 runs: 2 to 4 s each on 4 vCPUs, summing to 22 s.", "Its runs, timed or not, include those on the perfect crystal, and the semilocal search for the defect's structures."]}}